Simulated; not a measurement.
{"formula": "La2MgNi3Ga4", "space_group": "P-4m2", "property": "optical response and colour of a metal", "method": {"name": "r²SCAN", "program": "dft", "known_error": "In our tests on 21 metals, its reflectance near 633 nm missed the measured one by 4 percentage points in the median, but by 19 to 28 in copper, TiN and AuAl₂, and in an earlier test by 38 in VN."}, "notes": ["The spectrum is that of independent particles, without local fields or spin–orbit coupling. The free electrons' damping isn't calculated, but taken as 0.1 eV. The transitions between bands are smeared by 0.1 eV, and their lifetimes, which would smooth peaks and dips, are left out.", "A reflectance is a flat surface's at normal incidence, and the colour is that of its mirror reflection in daylight. They and ε are means over polarisations. The film is free-standing and has that mean ε, and the sunlight is AM1.5G. The sphere is far smaller than the wavelength, and a value for a range is a mean over photon energy.", "r²SCAN misplaces the f levels of La, so the transitions from or to them are unreliable.", "The lowest plasmon is taken as the first energy at which ε₁ rises through zero with an ε₂ under 2, or under 5 if that zero is sharp. The strongest peak of energy loss can lie far higher. Over 8 eV ε₁ often grazes zero, so the plasmon can be many eV wide, and another zero could have counted. Its energy hasn't been tested against measurement."], "values": {"unscreened_plasma_energy_of_free_electrons_eV": 3.88, "least_unscreened_plasma_energy_over_polarisations_eV": 2.27, "polarisation_of_plasmon_and_onset": "across c", "lowest_plasmon_eV": 13.36, "interband_onset_eV": null, "reflectance_percent": {"450 nm": 50, "550 nm": 52, "633 nm": 60, "650 nm": 60}, "permittivity_at_633_nm": {"ε1": -7.0, "ε2": 15}, "interband_ε2": {"0.5 eV": 95, "0.75 eV": 51, "1 eV": 33, "1.25 eV": 24, "1.5 eV": 20, "2 eV": 14, "3 eV": 11, "5 eV": 7.4}, "plasmonic_quality_−ε1/ε2_at_633_nm": 0.46, "colour_CIELAB": {"L*": 78, "a*": 6, "b*": 4, "C*": 7}, "sunlight_absorbed_by_an_opaque_piece_percent": 38, "daylight_through_a_10_nm_film_percent": 34, "width_of_hyperbolic_range_eV": 0.0, "absorption_of_a_small_sphere_in_water_um2_per_um3": {"400 to 700 nm": 21, "700 to 1350 nm": 5.7}, "mean_interband_ε2_from_800_to_2500_nm": 40}, "structure": {"cell": {"a": 4.193, "c": 10.567}, "sites": [["La", "2g", 0, 0.5, 0.267], ["Mg", "1a", 0, 0, 0], ["Ni", "1b", 0.5, 0.5, 0], ["Ni", "2g", 0, 0.5, 0.6219], ["Ga", "1c", 0.5, 0.5, 0.5], ["Ga", "1d", 0, 0, 0.5], ["Ga", "2g", 0, 0.5, 0.8503]], "relaxed_in": "r²SCAN", "starting_structure": "a calculated one from the Alexandria database"}, "ground_state": {"method": "r²SCAN", "program": "dft", "energy_above_hull_meV_per_atom": 74, "magnetic_order": "none"}, "notes_on_the_results": {"notes": ["The free electrons' plasma energy is 3.88 eV (4.5 across c and 2.3 along c). The plasmon is given for light polarised across c, where the crystal conducts best. That polarisation's ε₁ first rises through zero at 4.11 eV, but with an ε₂ of 6.8 that is too damped to count as a plasmon. The lowest zero that is sharp, or has little loss, is the plasmon at 13.36 eV.", "Up to 8 eV, the mean ε₂ of the transitions between bands has a local peak of 8.8 at 4.5 eV. For light polarised across c, the ε₂ of the transitions between bands is already over 1 at 0.3 eV, the lowest energy that is looked at, so no onset is given. A clear window, in which it stays under 1 just above the plasmon, is looked for only where the plasmon lies under 5 eV.", "At 633 nm, depending on the polarisation, it reflects 62% across c and 56% along c, a contrast of 6 points.", "Between 0.5 and 5 eV, a small sphere of it in water absorbs with its most prominent peak at 4.00 eV, where its cross-section for each volume is 51 μm² per μm³ and ε is −1.1 + 7.1i for the polarisation that absorbs most. By 5 eV that cross-section has risen further, to 69. The sphere's plasmon needs ε₁ near −3.5 and a small ε₂.", "From 2.32 eV to 2.60 eV, ε₁ is negative for one polarisation and positive for another, and that is the widest of several such stretches. But to count as hyperbolic it has to be larger in size than ε₂ in both, and no such range is 0.05 eV wide. Within that stretch it comes nearest at 2.44 eV, where ε is −3.0 + 11i across c and 1.9 + 13i along c."]}, "run_times": {"this_property": ["r²SCAN single point with independent-particle optics (10 atoms, 324 k-points, 162-point k-mesh for the optics, 167 bands, k·p interpolation between the k-points): 2.3 min on 4 vCPUs (AMD EPYC)."]}}